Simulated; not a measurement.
{"formula": "MgPd3Sn", "space_group": "C2/c", "property": "electric field gradients and quadrupole couplings", "method": {"name": "r²SCAN", "program": "our DFT code", "known_error": "In our tests on 74 crystals, 83 quadrupole couplings of various elements lay typically 10% from the measured ones, and within 25% four times in five, though small ones can be far off."}, "notes": ["The gradients are for atoms at rest. Vzz is the tensor's principal value of largest size. A coupling is the size of eQVzz/h, for the isotope's tabulated quadrupole moment Q (Stone, IAEA, INDC(NDS)-0833, 2021). A site's number counts its element's sites in the structure's order.", "Spin–orbit coupling is left out, which can move the gradients at and beside Sn. In our tests it moved some heavy elements' by next to nothing, and Bi's in Bi₂Se₃ by over half."], "caution": "Some of these results are doubtful; see the notes after them.", "values": {"sites": {"Mg": {"Vzz_1e21_V_per_m2": 0.11, "asymmetry": 0.14, "Vzz_axis": "along b", "isotope": "25Mg", "quadrupole_coupling_size_MHz": 0.545, "highest_NQR_line_MHz": 0.163}, "Pd1": {"Vzz_1e21_V_per_m2": -1.76, "asymmetry": 0.08, "isotope": "105Pd", "quadrupole_coupling_size_MHz": 28.0, "highest_NQR_line_MHz": 8.4}, "Pd2": {"Vzz_1e21_V_per_m2": -4.16, "asymmetry": 0.06, "isotope": "105Pd", "quadrupole_coupling_size_MHz": 66.4, "highest_NQR_line_MHz": 19.9}, "Pd3": {"Vzz_1e21_V_per_m2": -1.38, "asymmetry": 0.47, "isotope": "105Pd", "quadrupole_coupling_size_MHz": 22.1, "highest_NQR_line_MHz": 6.36}, "Sn": {"Vzz_1e21_V_per_m2": 2.6, "asymmetry": 0.29}}}, "structure": {"cell": {"a": 4.61, "b": 15.349, "c": 4.603, "beta": 90.32}, "sites": [["Mg", "4e", 0, 0.1443, 0.25], ["Pd", "4e", 0, 0.5546, 0.25], ["Pd", "4e", 0, 0.7497, 0.25], ["Pd", "4e", 0, 0.945, 0.25], ["Sn", "4e", 0, 0.3559, 0.25]], "relaxed_in": "r²SCAN", "starting_structure": "a calculated one from the Alexandria database"}, "ground_state": {"method": "r²SCAN", "program": "our DFT code", "energy_above_hull_meV_per_atom": 33, "magnetic_order": "none"}, "notes_on_the_results": {"notes": ["At Mg, a coarser mesh of k-points changes the gradient by 6%.", "The gradient at Pd1, Pd2 and Pd3 is what is left of large parts that cancel. In our repeats of gradients over 0.3 × 10²¹ V/m² that passed our other checks, our DFT code's and VASP's sizes differed by over a quarter at 3 of 36 sites of Pd and 12 of 55 of Pt.", "At Pd1, Pd2, Pd3 and Sn, a coarser mesh of k-points may change the gradient by up to a quarter, or by 0.04 × 10²¹ V/m² where it is small.", "The remaining notes are on the crystal's structure and ground state.", "The crystal's structure is within 0.1 Å of space group Cmcm."]}, "run_times": {"this_property": ["Our DFT code, r²SCAN single point with electric field gradients, 2 runs (10 atoms): 20 s (1,200 k-points) and 55 s (2,496 k-points) on 16 vCPUs."]}}